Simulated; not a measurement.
{"material": "amorphous HfSiO₄", "defect": "interstitial Ru", "method": "These results are calculated by density functional theory, in the hybrid HSE06 unless a key names another functional. The film is modelled by 6 periodic cells, with no surface, which were chosen from 8 for a low energy, a wide gap and few dangling bonds. First the learned potential PET-MAD-S 1.6 quenched them from the melt at about 70 K/ps, with springs to keep hot anions from pairing. r²SCAN then aged each by keeping whichever of over 100 local disturbances lowered it, and r²SCAN+rVV10 relaxed it to zero stress. Plain r²SCAN then relaxed its atoms once more. Each site is a random hollow of a cell. The film only relaxes about the defect, and isn't melted or annealed with it, so an impurity that was there during growth may be bonded otherwise. The search can move the defect by a bond or more, and to another place at each charge. Our plane-wave PAW DFT code relaxed each charge at fixed volume and spin, first in r²SCAN (500 eV) from distorted starts and from the neighbouring charges' structures, and then in HSE06 (450 eV) from the best of those, at Γ. Spin–orbit coupling and zero-point motion are left out. Charged cells have Kumagai and Oba's correction, and vertical levels that of Gake et al., both in our own code, with the film's dielectric constants from perturbation theory in r²SCAN, at Γ in one to three of its cells.", "known_error": "In our tests, mostly on vacancies, H and main-group guests in oxides and nitrides, a site's thermodynamic level in HSE06 moved by 0.05 eV in VASP at the same structures (root mean square), by 0.2 in a cell four times as large, and by 0.2 with 60% more starts, which moved a mean of six sites by 0.1. Most hardly moved, and a few by 1 eV or more. Those starts moved HSE06's vertical levels by 0.4 eV, and formation energies in both HSE06 and r²SCAN by 0.2, apart from two sites in Si₃N₄. Where we compared them, HSE06's gaps of such cells lay from about 1.5 eV under measured ones (SiO₂ and AlN) to about 1 over (Nb₂O₅), so whether a level near an edge is in a real film's gap isn't settled.", "check_against_measurements": "In HSE06, eleven vertical levels in amorphous oxides were 0.9 eV from measured absorption, photoemission and detrapping energies (root mean square), which misses our bar of 0.6, though an absorption also has the attraction that these leave out. The error in a change was 1.2 eV, against 2.1 for predicting none. HSE06's thermodynamic levels in two silicate glasses failed against redox potentials in melts: under 80% of pairs were in order, and changes were worse than predicting none. A melt compensates each charge and these cells don't, and the errors follow the defect's charge, by about 1 eV for each unit.", "definitions": "A level is the Fermi level at which two relaxed charges are equal in energy, whatever barrier lies between them. A vertical level keeps the atoms of its first charge, and has no attraction between electron and hole. Each method's edges are its own highest filled and lowest empty levels of the same cell with nothing added. They can be tail states, and they and the film's own traps can lie on the miscoordinated atoms that a fast quench leaves. U is the level at which a charge gains an electron less that at which it loses one. It is given only at sites where every carrier is on or beside the defect, and the spin on the Ru changes in both steps with no bond between anions made or broken, so its mean needn't be the difference of the mean levels. A carrier counts as spread if under about half of it lies in a sphere of 15 atoms' volume. So small a cell can't hold a shallow, hydrogen-like state. A state with no unpaired electron is spin-restricted. Each method has its own state of each charge, which is the lowest that it found, except that one with a spread carrier has to be 0.7 eV lower to count, and one with a carrier trapped elsewhere 0.5 eV. Charges that weren't tried can be lower, as the film itself can trap further carriers. A bond is any contact within 0.45 Å of the covalent radii's sum that no third atom bridges at over 80°. Formation energies have the Fermi level at the method's own valence edge, and exchange atoms with hcp Ru. They leave out what the glass itself gained, where undoing the defect shows a gain. If the Ru held all the change, its formal valence would be the charge. An atom's spin or share is that in its Voronoi cell.", "charges_tried": ["+3", "+2", "+1", "0"], "charges_left_out_as_too_large_for_the_cell": ["+6", "+5", "+4"], "site": "5 of 6", "place_angstrom": [1.21, 3.52, 0.99], "the_host_cells_atoms_by_number_of_bonds_in_r2scan": {"Hf": {"5": 5, "6": 9, "7": 4}, "O": {"2": 40, "3": 29, "4": 3}, "Si": {"4": 18}}, "structure_before_relaxing_made_from_the_r2scan_host": {"lattice_angstrom": [[11.917, 0.089, -0.048], [0.1, 10.959, -0.023], [-0.044, -0.022, 11.707]], "positions_angstrom": {"Hf1": [8.77, 1.28, 11.3], "Hf2": [3.52, 7.93, 1.06], "Hf3": [5.63, 10.28, 0.23], "Hf4": [7.26, 10.35, 9.0], "Hf5": [11.68, 1.98, 4.82], "Hf6": [3.83, 9.63, 4.35], "Hf7": [6.43, 8.06, 6.2], "Hf8": [4.87, 8.41, 9.19], "Hf9": [7.52, 6.52, 8.94], "Hf10": [10.15, 3.34, 2.2], "Hf11": [7.11, 8.44, 2.9], "Hf12": [7.24, 3.29, 9.19], "Hf13": [11.33, 5.19, 5.19], "Hf14": [0.29, 3.2, 10.49], "Hf15": [1.76, 10.79, 9.39], "Hf16": [8.92, 8.49, 11.28], "Hf17": [0.06, 0.48, 0.44], "Hf18": [10.35, 4.05, 7.98], "O19": [3.36, 3.97, 8.41], "O20": [3.06, 6.53, 9.05], "O21": [10.43, 0.71, 10.25], "O22": [10.52, 1.32, 3.08], "O23": [12.01, 10.23, 8.63], "O24": [5.75, 6.94, 8.07], "O25": [9.33, 9.65, 9.22], "O26": [10.73, 4.71, 10.14], "O27": [1.11, 6.04, 4.98], "O28": [8.04, 8.33, 4.79], "O29": [8.25, 10.84, 2.82], "O30": [1.53, 7.56, 7.08], "O31": [10.36, 8.79, 5.96], "O32": [9.82, 6.41, 4.9], "O33": [5.85, 2.89, 10.71], "O34": [8.52, 4.91, 8.46], "O35": [10.9, 3.3, 6.06], "O36": [6.68, 6.6, 2.67], "O37": [0.69, 7.6, 9.62], "O38": [2.1, 0.93, 7.92], "O39": [6.04, 6.36, 5.38], "O40": [10.88, 8.17, 11.49], "O41": [10.05, 0.55, 7.5], "O42": [5.52, 9.01, 1.8], "O43": [1.62, 1.9, 5.44], "O44": [7.21, 8.32, 9.88], "O45": [6.12, 0.85, 1.35], "O46": [4.07, 4.96, 10.86], "O47": [11.17, 2.48, 0.46], "O48": [8.79, 6.39, 10.75], "O49": [5.72, 9.12, 4.58], "O50": [7.51, 0.25, 7.24], "O51": [1.34, 0.48, 1.91], "O52": [11.59, 3.72, 3.56], "O53": [8.39, 8.41, 1.4], "O54": [8.7, 1.75, 5.4], "O55": [8.72, 2.66, 7.79], "O56": [5.89, 9.38, 7.68], "O57": [8.45, 2.06, 1.49], "O58": [3.17, 10.62, 5.87], "O59": [5.26, 4.59, 3.55], "O60": [1.71, 7.49, 0.34], "O61": [3.64, 10.64, 0.53], "O62": [10.53, 9.63, 3.43], "O63": [11.61, 11.06, 5.31], "O64": [3.98, 2.03, 6.62], "O65": [7.8, 10.4, 11.31], "O66": [11.17, 5.58, 7.12], "O67": [5.84, 3.29, 7.88], "O68": [8.3, 7.44, 7.07], "O69": [1.64, 4.57, 10.28], "O70": [4.63, 8.21, 11.17], "O71": [11.74, 2.81, 8.69], "O72": [3.7, 0.37, 3.22], "O73": [0.91, 9.76, 11.18], "O74": [3.19, 7.84, 5.03], "O75": [5.96, 4.7, 0.99], "O76": [5.39, 10.35, 9.91], "O77": [4.39, 4.5, 6.05], "O78": [10.21, 10.81, 1.0], "O79": [7.63, 1.3, 9.68], "O80": [8.87, 3.71, 3.67], "O81": [2.84, 9.01, 8.9], "O82": [6.82, 2.05, 3.62], "O83": [2.78, 9.19, 2.49], "O84": [6.51, 5.19, 10.09], "O85": [8.66, 3.46, 10.85], "O86": [9.91, 4.9, 1.0], "O87": [6.94, 3.88, 5.46], "O88": [0.75, 8.63, 4.77], "O89": [1.23, 1.33, 10.74], "O90": [4.13, 6.35, 1.94], "Si91": [8.7, 1.27, 6.96], "Si92": [7.29, 1.24, 2.34], "Si93": [7.84, 2.89, 4.58], "Si94": [0.51, 8.15, 11.15], "Si95": [2.66, 1.13, 6.41], "Si96": [5.55, 4.38, 11.16], "Si97": [5.65, 4.84, 5.11], "Si98": [10.5, 10.73, 8.84], "Si99": [9.23, 7.66, 5.71], "Si100": [9.9, 10.86, 2.62], "Si101": [9.46, 4.92, 11.15], "Si102": [11.31, 9.56, 4.89], "Si103": [1.93, 7.63, 8.61], "Si104": [4.38, 3.44, 7.26], "Si105": [5.5, 5.56, 2.29], "Si106": [2.92, 10.8, 1.99], "Si107": [3.04, 4.97, 9.63], "Si108": [1.69, 7.47, 5.45], "Ru109": [1.21, 3.52, 0.99]}}, "gap_in_hse06_ev": 5.92, "gap_in_r2scan_ev": 4.71, "levels": [{"charges": "+3/+2", "above_valence_edge_in_hse06_ev": 1.73, "below_conduction_edge_in_hse06_ev": 4.19, "above_valence_edge_in_r2scan_ev": 1.09}, {"charges": "+2/+1", "above_valence_edge_in_hse06_ev": 2.48, "below_conduction_edge_in_hse06_ev": 3.44, "above_valence_edge_in_r2scan_ev": 1.68}, {"charges": "+1/0", "above_valence_edge_in_hse06_ev": 3.8, "below_conduction_edge_in_hse06_ev": 2.12, "above_valence_edge_in_r2scan_ev": 2.77}], "vertical_levels": [{"from_charge": "+3", "to_charge": "+2", "above_valence_edge_in_hse06_ev": 2.54, "below_conduction_edge_in_hse06_ev": 3.38}, {"from_charge": "+2", "to_charge": "+3", "above_valence_edge_in_hse06_ev": -0.55, "below_conduction_edge_in_hse06_ev": 6.47, "notes_on_hse06": ["Here it lies within the valence band."]}, {"from_charge": "+2", "to_charge": "+1", "above_valence_edge_in_hse06_ev": 3.76, "below_conduction_edge_in_hse06_ev": 2.16}, {"from_charge": "+1", "to_charge": "+2", "above_valence_edge_in_hse06_ev": 1.09, "below_conduction_edge_in_hse06_ev": 4.83}, {"from_charge": "+1", "to_charge": "0", "above_valence_edge_in_hse06_ev": 5.17, "below_conduction_edge_in_hse06_ev": 0.75}, {"from_charge": "0", "to_charge": "+1", "above_valence_edge_in_hse06_ev": 1.79, "below_conduction_edge_in_hse06_ev": 4.13}], "u_by_charge_in_hse06_ev": {"+2": 0.75, "+1": 1.32}, "states_in_hse06": [{"charge": "+3", "unpaired_electrons": 3, "carriers": "on or beside the defect", "lowest_of_the_charges_tried_at_fermi_levels": "below 1.73 eV", "formation_energy_in_r2scan_ev": -1.31, "correction_included_in_hse06_ev": 2.17, "bonds_of_the_added_Ru": "O at 1.96, O at 1.98, O at 1.98, O at 2.07 Å", "atoms_with_most_spin": [{"atom": "Ru109", "spin": 2.46}, {"atom": "O52", "spin": 0.16, "from_the_added_atom_angstrom": 2.0, "bonds": "Ru at 1.96, Hf at 2.16, Hf at 2.19 Å"}, {"atom": "O72", "spin": 0.14, "from_the_added_atom_angstrom": 2.0, "bonds": "Si at 1.65, Ru at 1.98, Hf at 2.39 Å"}, {"atom": "O43", "spin": 0.12, "from_the_added_atom_angstrom": 2.0, "bonds": "Si at 1.70, Ru at 1.98, Hf at 2.21 Å"}], "other_minima": [{"uncorrected_energy_over_this_in_hse06_ev": 0.92, "unpaired_electrons": 5}], "unpaired_electrons_tried_in_either_method": [1, 3, 5], "starts": {"HSE06": 2, "r²SCAN": 21}, "largest_force_ev_per_angstrom": 0.015, "relaxed_positions_of_atoms_that_moved_over_0.15_angstrom": {"Hf1": [8.75, 1.41, 11.19], "Hf3": [5.85, 10.05, 0.34], "Hf5": [11.21, 1.93, 4.89], "Hf6": [3.83, 9.61, 4.12], "Hf10": [10.23, 3.19, 2.04], "Hf11": [6.92, 8.54, 3.03], "Hf13": [11.37, 5.43, 5.44], "Hf15": [1.72, 10.72, 9.24], "Hf17": [-0.07, 0.31, 0.23], "O20": [3.14, 6.5, 9.2], "O21": [10.38, 0.54, 10.26], "O22": [10.46, 1.18, 3.08], "O23": [11.95, 10.08, 8.62], "O30": [1.8, 7.48, 7.1], "O33": [6.01, 2.88, 10.77], "O35": [10.95, 3.55, 6.04], "O38": [1.89, 0.81, 7.69], "O42": [5.11, 9.09, 2.2], "O43": [1.47, 1.94, 5.24], "O45": [6.16, 0.65, 1.55], "O46": [4.07, 4.77, 10.92], "O47": [11.05, 2.34, 0.31], "O51": [1.41, 0.84, 1.56], "O52": [12.03, 3.11, 3.24], "O53": [7.6, 8.74, 1.11], "O54": [8.97, 1.75, 5.45], "O58": [3.1, 10.72, 5.54], "O59": [5.42, 4.59, 3.54], "O61": [3.81, 10.71, 0.42], "O62": [10.57, 9.5, 3.51], "O64": [3.78, 2.08, 6.52], "O65": [7.86, 10.56, 11.2], "O66": [11.2, 5.78, 7.29], "O67": [5.82, 3.06, 7.83], "O70": [4.69, 8.18, 11.35], "O72": [3.3, 0.74, 3.08], "O74": [3.2, 7.9, 4.85], "O76": [5.45, 10.32, 10.05], "O77": [4.57, 4.44, 6.0], "O78": [10.25, 10.58, 1.05], "O79": [7.7, 1.37, 9.54], "O80": [9.31, 3.57, 3.78], "O82": [7.07, 2.06, 3.67], "O83": [2.58, 9.41, 2.33], "O87": [7.19, 3.97, 5.4], "O88": [0.73, 8.58, 4.94], "O89": [1.12, 1.24, 10.56], "Si93": [8.07, 2.91, 4.6], "Si95": [2.55, 1.12, 6.27], "Si97": [5.82, 4.86, 5.09], "Si100": [9.93, 10.69, 2.65], "Si106": [2.91, 10.89, 1.69], "Ru109": [1.74, 1.94, 3.28]}}, {"charge": "+2", "unpaired_electrons": 4, "carriers": "on or beside the defect", "lowest_of_the_charges_tried_at_fermi_levels": "above 1.73 eV and below 2.48 eV", "formation_energy_in_r2scan_ev": -0.22, "correction_included_in_hse06_ev": 1.19, "bonds_of_the_added_Ru": "O at 2.15, O at 2.18, O at 2.30, O at 2.40 Å", "atoms_with_most_spin": [{"atom": "Ru109", "spin": 3.5}, {"atom": "O72", "spin": 0.15, "from_the_added_atom_angstrom": 2.1, "bonds": "Si at 1.63, Ru at 2.15, Hf at 2.31 Å"}, {"atom": "O43", "spin": 0.13, "from_the_added_atom_angstrom": 2.2, "bonds": "Si at 1.66, Hf at 2.06, Ru at 2.18 Å"}], "other_minima": [{"uncorrected_energy_over_this_in_hse06_ev": 0.06, "unpaired_electrons": 4}], "unpaired_electrons_tried_in_either_method": [0, 2, 4], "starts": {"HSE06": 3, "r²SCAN": 18}, "largest_force_ev_per_angstrom": 0.035, "relaxed_positions_of_atoms_that_moved_over_0.15_angstrom": {"Hf1": [8.78, 1.41, 11.22], "Hf3": [5.87, 10.01, 0.34], "Hf5": [11.34, 1.9, 4.89], "Hf6": [3.85, 9.63, 4.17], "Hf10": [10.24, 3.25, 2.12], "Hf11": [6.94, 8.5, 3.03], "Hf13": [11.39, 5.3, 5.3], "Hf17": [-0.05, 0.36, 0.3], "O27": [1.26, 5.97, 5.01], "O30": [1.73, 7.5, 7.09], "O35": [10.86, 3.47, 6.03], "O38": [2.04, 0.81, 7.81], "O42": [5.16, 9.06, 2.19], "O43": [1.43, 1.9, 5.39], "O45": [6.16, 0.64, 1.49], "O46": [4.05, 4.79, 10.9], "O47": [11.05, 2.37, 0.35], "O51": [1.37, 0.69, 1.65], "O52": [11.9, 3.37, 3.4], "O53": [7.61, 8.73, 1.1], "O54": [8.89, 1.76, 5.41], "O58": [3.11, 10.71, 5.6], "O61": [3.73, 10.48, 0.46], "O64": [3.81, 2.09, 6.47], "O65": [7.88, 10.55, 11.2], "O67": [5.79, 3.1, 7.85], "O70": [4.76, 8.13, 11.32], "O72": [3.45, 0.66, 3.05], "O76": [5.45, 10.31, 10.06], "O78": [10.22, 10.63, 1.03], "O80": [9.13, 3.64, 3.7], "O82": [6.98, 2.04, 3.64], "O83": [2.59, 9.34, 2.45], "O87": [7.08, 3.94, 5.4], "O88": [0.7, 8.5, 4.86], "O89": [1.14, 1.26, 10.61], "Si106": [2.88, 10.83, 1.78], "Ru109": [2.04, 2.26, 3.33]}}, {"charge": "+1", "unpaired_electrons": 3, "carriers": "on or beside the defect", "lowest_of_the_charges_tried_at_fermi_levels": "above 2.48 eV and below 3.80 eV", "formation_energy_in_r2scan_ev": 1.46, "correction_included_in_hse06_ev": 0.45, "bonds_of_the_added_Ru": "O at 2.23, O at 2.41, O at 2.43, O at 2.46 Å", "atoms_with_most_spin": [{"atom": "Ru109", "spin": 2.8}], "other_minima": [{"uncorrected_energy_over_this_in_hse06_ev": 0.29, "unpaired_electrons": 3}], "unpaired_electrons_tried_in_either_method": [1, 3, 5], "starts": {"HSE06": 2, "r²SCAN": 16}, "largest_force_ev_per_angstrom": 0.046, "relaxed_positions_of_atoms_that_moved_over_0.15_angstrom": {"O52": [11.72, 3.65, 3.53], "O61": [3.68, 10.79, 0.5], "O72": [3.51, 0.54, 3.24], "Ru109": [1.95, 2.37, 3.38]}}, {"charge": "0", "unpaired_electrons": 2, "carriers": "on or beside the defect", "lowest_of_the_charges_tried_at_fermi_levels": "above 3.80 eV", "formation_energy_in_r2scan_ev": 4.23, "bonds_of_the_added_Ru": "O at 2.08, O at 2.08 Å", "atoms_with_most_spin": [{"atom": "Ru109", "spin": 1.96}], "other_minima": [{"uncorrected_energy_over_this_in_hse06_ev": 0.77, "unpaired_electrons": 4}], "unpaired_electrons_tried_in_either_method": [0, 2, 4], "starts": {"HSE06": 3, "r²SCAN": 21}, "largest_force_ev_per_angstrom": 0.033, "relaxed_positions_of_atoms_that_moved_over_0.15_angstrom": {"O22": [10.38, 1.29, 3.19], "O47": [10.86, 2.41, 0.23], "O51": [1.54, 0.58, 1.85], "Si106": [3.08, 10.79, 1.98], "Ru109": [1.09, 2.49, 2.54]}}]}